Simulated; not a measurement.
{"formula": "TlMgPO4·6H2O", "space_group": "Pmn2_1", "property": "large polarons", "method": {"name": "r²SCAN+rVV10, by Fröhlich's model and Feynman's solution of it, from the band masses, the Born charges and the vibrations at Γ, with the response to a field in r²SCAN", "program": "dft", "known_error": "In our tests on six simple semiconductors and halides, the electrons' coupling lay within 20% of the value that follows from measurements in five (listed by Devreese, arXiv:cond-mat/0004497) and was half of it in CuCl (whose measured phonon we took from memory), and holes, edges of d or f bands and compounds of Pb, Bi or Po weren't tested."}, "notes": ["Spin–orbit coupling is left out. Where an edge is made of the levels of Tl, other than s levels, it can change that carrier's mass severalfold, and the other values change with the mass.", "Masses are in electron masses, at the polar phonons' energy from each band edge, and α is the Fröhlich coupling. The model leaves out short-range forces, which can trap a carrier whatever its α.", "Here k is in the reciprocal vectors of the cell that is given.", "The remaining notes are on the crystal's structure and ground state.", "The gap in r²SCAN+rVV10 is typically 20 to 30% too narrow, by our tests.", "With spin–orbit coupling a gap in r²SCAN+rVV10 is usually too narrow, so it needn't be nearer the real one than the gap without."], "caution": "Some of these results are doubtful; see the notes after them.", "structure": {"cell": {"a": 6.764, "b": 6.088, "c": 11.146}, "sites": [["Tl", "2a", 0, 0.1332, 0.0083], ["Mg", "2a", 0, 0.1143, 0.3539], ["H", "2a", 0, 0.6634, 0.3849], ["H", "2a", 0, 0.7681, 0.5161], ["H", "4b", 0.1184, 0.4936, 0.2344], ["H", "4b", 0.1748, 0.6834, 0.9226], ["H", "4b", 0.1758, 0.8903, 0.706], ["H", "4b", 0.2052, 0.2906, 0.5444], ["H", "4b", 0.2474, 0.1379, 0.7208], ["P", "2a", 0, 0.5111, 0.7211], ["O", "2a", 0, 0.4304, 0.2755], ["O", "2a", 0, 0.5401, 0.8579], ["O", "2a", 0, 0.7398, 0.6596], ["O", "2a", 0, 0.8026, 0.4286], ["O", "4b", 0.1872, 0.3868, 0.6805], ["O", "4b", 0.2103, 0.0168, 0.2322], ["O", "4b", 0.2279, 0.2202, 0.4649]], "relaxed_in": "r²SCAN+rVV10", "starting_structure": "a calculated one from the Materials Project"}, "values": {"electron_frohlich_coupling": null, "electron_polaron_binding_meV": null, "electron_polaron_mass_m_e": null, "hole_frohlich_coupling": null, "hole_polaron_binding_meV": null, "hole_polaron_mass_m_e": null, "mean_longitudinal_polar_phonon_meV": null}, "ground_state": {"method": "r²SCAN+rVV10", "program": "dft", "energy_above_hull_meV_per_atom": 0, "magnetic_order": "none"}, "notes_on_the_results": {"notes": ["A vibration at Γ is too near zero to tell whether the crystal would distort. It lies at 13i cm⁻¹, and its kinetic energy is 64% O and 20% Tl.", "ε∞ is 2.57. What follows is for the undistorted crystal, and leaves out any vibration that stays imaginary with the long wave's own field. By the others, 1/ε∞ − 1/ε₀, as a mean over directions, is 0.283. The longitudinal polar modes that screen most lie between 7 and 378 meV. One mean stands for them only roughly. Of all this, only ε∞ counts as a value.", "Electrons, at Γ: the conductivity mass is 0.94, and α uses ⟨√m⟩² = 0.96. Summed over the polar modes, α is 6.42, and with a mean phonon of 39 meV the length √(ħ/2mω) is 10.0 Å. The polaron is bound by 288 meV, and its mass is 9.7. The polaron's binding and mass are unsure, since so strongly coupled a carrier may well trap itself and hop, which a large polaron's model doesn't describe. Another valley at the zone-boundary point k = (0.5, 0, 0.5), 0.10 eV further from the gap, is left out. None of these numbers for the electrons counts as a value, since the crystal may distort.", "Holes, at a point near k = (0.34, 0.42, 0): the conductivity mass is 7.5, and α uses ⟨√m⟩² = 13. Summed over the polar modes, α is 23.37, and with a mean phonon of 39 meV the length √(ħ/2mω) is 2.8 Å. The polaron is bound by 2400 meV, and its mass is 190000. With the band's anisotropy, the coupling is taken to add to the polaron's mass as α = 33.72 would in a round band. By direction and band, the masses run from about 3.0 to 53 or more, so one mass stands for them only roughly. The polaron's binding and mass are unsure, since so strongly coupled a carrier may well trap itself and hop, which a large polaron's model doesn't describe. None of these numbers for the holes counts as a value, since the crystal may distort, and since in r²SCAN+rVV10 another valley at the zone-boundary point k = (0.5, 0, 0.5), or a flat stretch of the band, lies within 0.05 eV of their edge, and the model leaves that out."]}, "run_times": {"this_property": ["r²SCAN+rVV10 finite-difference Γ-point phonons with their ground state (50 atoms, 24 k-points): 5.5 min on 16 vCPUs (AMD EPYC).", "r²SCAN DFPT permittivity and Born charges with their ground state (50 atoms, 24 k-points, further k-points of its own for the field's response): 60 s on 4 vCPUs (Intel Xeon Platinum 8488C).", "r²SCAN+rVV10 single point with band energies, 7 runs (50 atoms, 24 k-points): from 8 s (bands at 7 k-points) to 33 s (bands at 196 k-points) on 16 vCPUs, summing to 1.8 min.", "Together these used 2.0 vCPU-hours."]}}